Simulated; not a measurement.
{"formula": "K3TiCl6", "space_group": "P2_1/c", "property": "relaxed structure and formation energy", "method": {"name": "r²SCAN+U+rVV10 (U = 1.4 eV on Ti)", "program": "dft", "known_error": "On oxides and halides with a U in our tests, it missed measured formation enthalpies by 0.03 eV per atom and volumes by 2% on average. Its competing phases and elements may have used any of our builds. Put on one zero, their energies agreed within 0.13 meV per atom in nine of ten, but about one magnetic run in fifty ended in another state."}, "notes": ["The hull is built from a list of measured and predicted phases of these elements, in the same method. Most of those were relaxed by a learned potential and then loosely by DFT, which in a few left the potential's cell as it was.", "The energies of the metals with a U, and of O₂, F₂ and Cl₂, each have a shift that is fitted to measured formation enthalpies.", "A label such as K1 counts that element's sites, in the structure's order.", "The formation energy is relative to bcc K, Ti's fitted energy and Cl₂'s fitted energy.", "The relaxed crystal is itself among the listed phases, one from the Materials Project.", "In our tests on five chlorides and bromides, the gap in r²SCAN with a U was up to 1.5 eV too narrow.", "r²SCAN+U+rVV10 can choose the wrong magnetic order, or give one to a crystal that really has none.", "A U can give moments to a compound with one d electron that really has none, as it does the metal SrVO₃, and VO₂, whose ions really pair."], "caution": "Some of these results are doubtful; see the notes after them.", "values": {"formation_energy_eV_per_atom": -2.157, "energy_above_hull_meV_per_atom": 0, "band_gap_eV": 1.81, "gap_is_direct": true, "least_direct_gap_eV": 1.81, "density_g_per_cm3": 2.36, "volume_Å3_per_atom": 26.64, "magnetic_order": "ferromagnetic", "kind_of_order_is_decided_in_this_method": false, "net_moment_μB_per_formula_unit": 1.0, "dimensions_of_bonding": 3, "is_polar": false, "nearest_neighbours_Å": {"Ti–Cl": 2.38, "K–Cl": 2.98}, "neighbours": {"K1": "9 Cl at 3.16 to 3.69 Å [1 more Cl at 4.11 Å]", "K2": "8 Cl at 2.98 to 3.57 Å", "K3": "8 Cl at 3.09 to 3.38 Å", "Ti1 and Ti2": "6 Cl at 2.38 to 2.51 Å [TiCl₆ octahedron, angles 87 to 93°]", "Cl1": "1 Ti at 2.51 Å and 5 K at 3.14 to 3.57 Å", "Cl2, Cl3, Cl4 and Cl5": "1 Ti at 2.38 to 2.47 Å and 4 K at 2.98 to 3.69 Å", "Cl6": "1 Ti at 2.47 Å and 4 K at 3.09 to 3.13 Å"}, "shortest_distances_of_other_pairs_Å": {"K–Ti": 3.84}, "lowest_mixture_of_other_formulas": [{"formula": "K3Ti2Cl9", "space_group": "Cmc2_1", "share_of_atoms": 0.7, "formation_energy_eV_per_atom": -2.072, "structure_is_by_analogy": true}, {"formula": "KCl", "space_group": "Fm-3m", "share_of_atoms": 0.3, "formation_energy_eV_per_atom": -2.232, "structure_is_from": "the Materials Project"}], "energy_above_that_mixture_meV_per_atom": -37}, "structure": {"cell": {"a": 12.515, "b": 7.498, "c": 11.935, "beta": 107.92}, "sites": [["K", "4e", 0.0949, 0.0509, 0.3571], ["K", "4e", 0.3161, 0.5647, 0.2636], ["K", "4e", 0.3193, 0.0717, 0.1181], ["Ti", "2a", 0, 0, 0], ["Ti", "2d", 0.5, 0, 0.5], ["Cl", "4e", 0.096, 0.2236, 0.6005], ["Cl", "4e", 0.1202, 0.5045, 0.3797], ["Cl", "4e", 0.1298, 0.6829, 0.6511], ["Cl", "4e", 0.3499, 0.2084, 0.3957], ["Cl", "4e", 0.3523, 0.7008, 0.0081], ["Cl", "4e", 0.4987, 0.6354, 0.8112]], "relaxed_in": "r²SCAN+U+rVV10 (U = 1.4 eV on Ti)", "before_relaxation": {"source": "a calculated one from the Materials Project", "space_group": "P2_1/c", "cell": {"a": 12.608, "b": 7.543, "c": 12.115, "beta": 108.15}, "sites": [["K", "4e", 0.0978, 0.0332, 0.3606], ["K", "4e", 0.3163, 0.5639, 0.2643], ["K", "4e", 0.3202, 0.0704, 0.1155], ["Ti", "2a", 0, 0, 0], ["Ti", "2d", 0.5, 0, 0.5], ["Cl", "4e", 0.0982, 0.2262, 0.5963], ["Cl", "4e", 0.1159, 0.5089, 0.3783], ["Cl", "4e", 0.1306, 0.683, 0.647], ["Cl", "4e", 0.3513, 0.2077, 0.3966], ["Cl", "4e", 0.3545, 0.7007, 0.0072], ["Cl", "4e", 0.4991, 0.6331, 0.8137]]}}, "notes_on_the_results": {"notes": ["DFT reaches this structure both by itself and after a learned potential has taken the relaxation's first steps. No distortion of lower symmetry was looked for, except any that an order of spins or orbitals brings, so the crystal may be unstable against one.", "Learned potentials relaxed some other structures of this formula and put them higher, and DFT didn't calculate them, so one may still be lower.", "The magnetic order is undecided, since the lowest states are too close to rank with confidence. The spins lie 7.0 Å or more apart and hardly couple, so they would be paramagnetic at all but the lowest temperatures.", "The gap depends on the order: in r²SCAN+U+rVV10 and on the same k-points, another state, with opposed spins and no net moment, has a gap that is 0.09 eV wider.", "Occupations of the d shells' natural orbitals, out of 1 for each spin, with U = 1.4 eV on Ti: Ti1, majority 0.99, 0.28, 0.21, 0.11 × 2 and minority 0.24, 0.21, 0.10, 0.09, 0.06; Ti2, majority 0.99, 0.28, 0.22, 0.10 × 2 and minority 0.24, 0.21, 0.09 × 2, 0.06.", "The electrons with a U may settle in several states, and this is the lowest that a search found in this cell.", "The band gap is direct, at Γ. Both edges of the gap belong to the majority spin. The valence bands are as high at the zone-boundary point k = (0.5, 0, 0), to within 0.01 eV. The conduction bands are as low at the zone-boundary point k = (0.5, 0.5, −0.5), to within 0.01 eV. Here k is in the reciprocal axes of the conventional cell."]}, "run_times": {"relaxation_and_ground_state": ["The learned potential PET-MAD, first guess at the structure, which DFT may not use (40 atoms): 10 s on 4 vCPUs (AMD EPYC).", "r²SCAN+U+rVV10 single point, 33 runs: from 17 s (40 atoms, 12 k-points, light settings) to 2.1 min (40 atoms, 36 k-points, spin-polarised) on 16 vCPUs, summing to 24 min.", "r²SCAN+U+rVV10 search for the lowest filling of the orbitals, 3 runs (40 atoms, 2 k-points, spin-polarised, light settings): 1.8 to 26 min each on 4 vCPUs (AMD EPYC), summing to 44 min.", "r²SCAN+U+rVV10 relaxation, 2 runs (40 atoms, spin-polarised): 39 s (9 k-points, 4 steps) and 80 s (12 k-points, 5 steps) on 16 vCPUs (AMD EPYC).", "r²SCAN+U+rVV10 single point with band energies, 2 runs (40 atoms, 36 k-points, spin-polarised): 69 s (bands at 28 k-points) and 1.8 min (bands at 57 k-points) on 16 vCPUs (AMD EPYC).", "Together these used 11 vCPU-hours."]}}